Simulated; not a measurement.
{"material": "amorphous Hf₆₇Al₃₃ oxide", "family": "amorphous high-κ oxides", "design": {"base": "Hf", "second": "Al", "second_percent": 33, "third": null, "third_percent": 0, "fourth": null, "fourth_percent": 0, "nitrogen": 0}, "nominal_atomic_percent": {"Al": 11.64, "Hf": 23.63, "O": 64.73}, "method": "One cell of this glass, which learned potentials quenched from the melt and DFT then relaxed. One cell's values scatter about the glass's. Springs kept the hot anions from pairing. So fast a quench leaves more disorder than a real glass has, and the composition may really crystallise or unmix. VASP then calculated the cells in r²SCAN+rVV10 at one k-point, without spin. A cell counts as relaxed if no force is over 0.15 eV/Å. A learned potential proposes how the ions follow a strain or a field, and directions in which it slides are pinned. That can leave one cell's modulus a fifth too high. The moduli are Voigt's averages, an upper bound. Neighbours are counted within 1.32 times the cation's usual distance to its three nearest anions, and their means are over the cations. The mean bond length averages each kind of bond's median. The formation energy is from the elements' crystals and molecules, whose runs had their own cutoff and k-meshes, with no correction. The electrons' responses are plain r²SCAN's. The spectrum is of independent electrons on a finer mesh, with the empty bands raised by HSE06's shift. Tauc's line is fitted where α is 30,000 to 200,000 per cm, and no gap is given where it ends well below the cells' lowest transitions. The index is at 633 nm, from ε∞ in a finite field, with that spectrum's dispersion.", "check_against_measurements": {"summary": "Against measurements on dense films and bulk glasses of oxides and oxynitrides, this method's mean error, and its root-mean-square error in a change, were: density 1% low and 5% (45 cases); Young's modulus 18% low and 21% (29 cases); index 1% high and 3% (34 cases); dielectric constant κ 3% low and 37% (76 cases); Tauc gap 13% low and 23% (31 cases, and 1 with no value). Over amorphous materials of all sorts, they were 1% high and 2% for 50 bond lengths, and 1% high and 13% for 53 coordination numbers. No formation energy or thermal conductivity was compared.", "properties": {"density": {"bar": "met", "least_change_taken_as_resolved": "12%"}, "Young's modulus": {"bar": "missed, with an error in a change of 21% (23% among films), against a bar of 11% and 64% for predicting no change", "least_change_taken_as_resolved": "26%"}, "refractive index": {"bar": "missed, with an error in a change of 4.1% among films, against a bar of 3.5% and 19% for predicting no change", "least_change_taken_as_resolved": "7%"}, "dielectric constant κ": {"bar": "missed, with an error in a change of 37% (45% among films), against a bar of 15% and 90% for predicting no change", "least_change_taken_as_resolved": "57%"}, "Tauc gap": {"bar": "missed, with an error in a change of 23%, against a bar of 9% and 39% for predicting no change", "least_change_taken_as_resolved": "26%"}, "mean bond length": {"bar": "missed, with an error in a change of 2.7% among films, against a bar of 2% and 22% for predicting no change", "least_change_taken_as_resolved": "4%"}, "mean coordination number": {"bar": "missed, with an error in a change of 13% (15% among films), against a bar of 10% and 69% for predicting no change", "least_change_taken_as_resolved": "17%"}}}, "atoms_in_the_cell": {"Al": 12, "Hf": 24, "O": 66}, "density_g_per_cm3": 8.092, "youngs_modulus_gpa": 184.208, "mean_coordination": 6.139, "mean_bond_length_angstrom": 2.036, "formation_energy_ev_per_atom": -3.592, "static_dielectric_constant": 18.026, "refractive_index": 2.009, "tauc_gap_ev": 5.573, "bulk_modulus_gpa": 164.432, "shear_modulus_gpa": 70.132, "electronic_dielectric_constant": 3.931, "hse06_gap_between_levels_at_gamma_ev": 5.565, "failures": [], "structure_from_the_learned_potential": {"cubic_cell_side_angstrom": 10.546, "positions_angstrom": {"Al": [[2.627, 8.369, 7.304], [8.15, 3.698, 6.023], [7.526, 7.329, 9.353], [5.243, 3.384, 1.285], [5.315, 2.129, 7.278], [9.085, 8.459, 6.851], [0.554, 9.979, 1.809], [5.361, 9.984, 8.559], [5.385, 4.7, 9.455], [9.468, 4.972, 8.91], [2.603, 2.448, 6.293], [2.695, 4.497, 3.261]], "Hf": [[0.37, 0.465, 7.625], [8.168, 4.879, 1.217], [5.29, 3.026, 4.216], [3.67, 8.755, 2.997], [0.746, 5.738, 6.249], [7.695, 2.576, 8.989], [3.924, 5.273, 6.529], [6.026, 6.012, 3.927], [10.275, 7.64, 9.581], [2.468, 5.431, 10.322], [8.281, 10.193, 9.729], [0.861, 6.775, 2.499], [5.639, 8.597, 5.958], [2.579, 1.481, 2.928], [2.711, 1.723, 9.669], [10.492, 2.234, 0.531], [5.456, 0.369, 0.908], [7.955, 8.634, 2.53], [7.832, 0.613, 5.894], [5.218, 6.924, 0.898], [10.135, 3.876, 3.76], [8.034, 1.351, 2.809], [2.419, 9.094, 10.223], [0.63, 9.185, 4.817]], "O": [[2.058, 8.79, 1.673], [9.923, 0.8, 1.986], [2.368, 5.524, 1.874], [6.779, 3.861, 0.094], [0.521, 1.779, 9.222], [4.459, 4.882, 0.47], [4.774, 3.392, 6.167], [8.696, 1.486, 10.465], [10.277, 7.537, 5.826], [6.507, 1.464, 4.455], [3.516, 1.968, 7.793], [5.342, 8.846, 1.472], [9.456, 3.822, 10.257], [8.456, 4.107, 7.815], [1.018, 1.753, 6.341], [8.722, 0.933, 7.967], [1.892, 3.532, 10.39], [7.449, 10.286, 1.397], [1.202, 5.325, 4.133], [4.376, 2.11, 0.252], [3.849, 5.174, 8.563], [9.749, 9.275, 8.36], [1.279, 3.107, 2.95], [8.742, 6.065, 10.129], [0.8, 6.592, 0.402], [1.701, 9.544, 6.406], [1.93, 7.858, 3.921], [4.082, 4.938, 4.377], [1.352, 10.517, 3.48], [7.15, 2.366, 6.788], [3.879, 3.172, 2.588], [1.745, 0.962, 0.958], [10.057, 8.524, 2.721], [3.363, 1.949, 4.739], [5.777, 3.235, 8.586], [8.149, 10.176, 3.877], [9.7, 5.564, 2.586], [4.169, 10.218, 9.93], [7.167, 6.653, 1.873], [9.675, 4.644, 5.594], [7.52, 9.152, 6.379], [5.396, 6.608, 5.92], [6.72, 8.906, 8.997], [2.17, 4.203, 6.361], [3.527, 7.341, 10.49], [6.136, 6.323, 9.657], [6.241, 1.956, 1.97], [9.749, 10.151, 5.957], [2.025, 10.485, 8.771], [0.396, 5.678, 8.315], [6.92, 4.451, 4.961], [8.521, 8.349, 0.078], [6.473, 0.749, 9.547], [2.535, 6.791, 6.48], [8.647, 7.122, 7.988], [6.164, 4.401, 2.583], [8.909, 2.355, 4.715], [4.354, 9.294, 4.728], [1.677, 7.925, 8.755], [0.315, 9.362, 0.095], [6.872, 7.854, 4.118], [8.959, 3.189, 2.178], [5.708, 0.335, 7.008], [4.016, 0.2, 2.387], [4.514, 6.9, 2.812], [4.345, 8.723, 7.601]]}}, "structure_relaxed_by_dft": {"cubic_cell_side_angstrom": 10.514, "positions_angstrom": {"Al": [[2.628, 8.337, 7.288], [8.126, 3.686, 6.011], [7.502, 7.303, 9.322], [5.224, 3.385, 1.274], [5.306, 2.118, 7.248], [9.059, 8.431, 6.817], [0.533, 9.92, 1.816], [5.347, 9.95, 8.535], [5.359, 4.687, 9.426], [9.457, 4.942, 8.89], [2.59, 2.434, 6.257], [2.694, 4.485, 3.232]], "Hf": [[0.368, 0.471, 7.611], [8.145, 4.866, 1.222], [5.282, 3.014, 4.181], [3.646, 8.725, 3.003], [0.752, 5.716, 6.222], [7.668, 2.571, 8.982], [3.919, 5.247, 6.509], [5.996, 5.995, 3.92], [10.234, 7.611, 9.539], [2.453, 5.44, 10.28], [8.28, 10.169, 9.71], [0.859, 6.756, 2.487], [5.62, 8.574, 5.932], [2.566, 1.478, 2.883], [2.704, 1.735, 9.628], [10.482, 2.235, 0.559], [5.448, 0.373, 0.904], [7.897, 8.611, 2.514], [7.819, 0.607, 5.876], [5.203, 6.916, 0.89], [10.1, 3.853, 3.751], [8.011, 1.346, 2.789], [2.393, 9.087, 10.204], [0.63, 9.159, 4.809]], "O": [[2.026, 8.728, 1.68], [9.914, 0.796, 2.002], [2.363, 5.518, 1.859], [6.749, 3.847, 0.097], [0.521, 1.785, 9.201], [4.441, 4.879, 0.469], [4.767, 3.376, 6.136], [8.673, 1.494, 10.462], [10.24, 7.506, 5.793], [6.499, 1.453, 4.44], [3.506, 1.959, 7.753], [5.382, 8.825, 1.49], [9.441, 3.814, 10.249], [8.442, 4.087, 7.798], [1.004, 1.747, 6.304], [8.709, 0.933, 7.957], [1.888, 3.528, 10.363], [7.441, 10.277, 1.382], [1.208, 5.276, 4.116], [4.367, 2.113, 0.245], [3.821, 5.159, 8.542], [9.734, 9.242, 8.318], [1.241, 3.086, 2.849], [8.703, 6.033, 10.089], [0.783, 6.578, 0.401], [1.692, 9.511, 6.403], [1.921, 7.815, 3.933], [4.071, 4.924, 4.354], [1.375, 10.468, 3.461], [7.134, 2.355, 6.774], [3.858, 3.17, 2.562], [1.762, 0.925, 0.932], [10.015, 8.496, 2.714], [3.339, 1.956, 4.699], [5.752, 3.236, 8.551], [8.134, 10.137, 3.862], [9.664, 5.54, 2.579], [4.161, 10.18, 9.905], [7.145, 6.628, 1.882], [9.647, 4.628, 5.584], [7.495, 9.116, 6.364], [5.389, 6.579, 5.916], [6.709, 8.888, 8.991], [2.16, 4.182, 6.341], [3.512, 7.338, 10.47], [6.11, 6.304, 9.61], [6.203, 1.96, 1.984], [9.716, 10.118, 5.937], [2.021, 10.462, 8.745], [0.413, 5.655, 8.292], [6.901, 4.422, 4.933], [8.486, 8.311, 0.091], [6.459, 0.76, 9.508], [2.532, 6.767, 6.46], [8.633, 7.103, 7.964], [6.134, 4.399, 2.566], [8.892, 2.336, 4.706], [4.288, 9.271, 4.741], [1.676, 7.9, 8.737], [0.283, 9.356, 0.091], [6.802, 7.861, 4.108], [8.918, 3.171, 2.18], [5.692, 0.326, 6.979], [3.999, 0.183, 2.363], [4.489, 6.88, 2.797], [4.34, 8.684, 7.591]]}}, "run_times": ["melt and quench on the learned potential PET-MAD-S 1.6 (with VASP's single points, to correct its pressure), 6 runs (102 atoms): 4,444 to 5,079 s each on 4 vCPUs (AMD EPYC).", "r²SCAN+rVV10 relaxation in VASP, 6 runs (102 atoms): 190 to 485 s each on 16 vCPUs (AMD EPYC, Intel Xeon).", "r²SCAN response to a field in VASP, 4 runs (102 atoms): 680 to 2,172 s each on 16 vCPUs (AMD EPYC, Intel Xeon).", "r²SCAN+rVV10 force constants in VASP, 4 runs (102 atoms): 431 to 761 s each on 16 vCPUs (AMD EPYC).", "r²SCAN+rVV10 elastic constants in VASP, 5 runs (102 atoms): 866 to 2,254 s each on 16 vCPUs (AMD EPYC, Intel Xeon).", "HSE06 levels in VASP, 4 runs (102 atoms): 138 to 263 s each on 16 vCPUs (AMD EPYC, Intel Xeon).", "r²SCAN optical spectrum in VASP, 4 runs (102 atoms): 294 to 1,112 s each on 16 vCPUs (AMD EPYC).", "r²SCAN+rVV10 elastic constants in VASP, with no result: 1,094 s on 16 vCPUs (AMD EPYC)."]}